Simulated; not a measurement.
{"material": "amorphous SiO₂/largely crystalline HfO₂ with an oxide layer of 75% Ba and 25% Ti", "family": "dipole layers between amorphous silica and largely crystalline hafnia", "design": {"dopant": "Ba", "codopant": "Ti", "share": 25}, "added_cations_1e14_per_cm2": {"Ba": 5.44, "Ti": 1.81}, "method": "Learned potentials made this structure. NEP89 quenched the two films, and PET-MAD relaxed them, and then, with every mass set to 25 u, melted the middle of the stack at 5000 K, held it at 3200 K for 4.5 ps, cooled it to 1400 K in 9 ps and then to 100 K, and relaxed it. r²SCAN at 500 eV (PAW, Γ point, dipole correction) then relaxed it for up to 12 steps, towards 0.12 eV/Å. Atoms tagged 0 stayed where the potentials put them, and those tagged 2 moved as one body. The undoped stacks' and crystalline oxides' values were calculated beforehand in the DFT code, with the same PAW files. A threshold shift is the vacuum step of a blank, which is the same stack with a layer of HfO₂, less this stack's.", "check_against_measurements": "This method missed its check: for six elements, differences between mean shifts were 0.32 V off, where 0.25 was allowed and predicting no change gives 0.44. That supports a large change's direction, and not its size. The other quantities are unchecked. No measured shift was compared for Ba. Measured with Ti alone, in other stacks: about +0.25 V for 1 nm of its oxide (Maeng et al., Applied Physics Letters 96, 082905, 2010).", "limits": "There is no silicon channel, gate metal or fixed charge, and the layer was put at the interface by hand. The potentials have no explicit long-range electrostatics. PET-MAD's energies favour large dipoles more than r²SCAN's do, so it probably exaggerates differences between layers. The slab's free faces can set its gap. The melt's height is fixed by an assumed volume for each oxide, which the added thickness mostly repeats.", "note": "This is one small glass. Its step scatters from glass to glass by 0.6 to 1.2 V, depending on the layer, so only the mean of many is a prediction. A state's shares are as the DFT code divides it among the atoms, and another division would give other shares.", "zero_of_the_shifts": "The blank only adds HfO₂ to HfO₂, which should shift nothing, yet its vacuum step lies 0.26 ± 0.05 V from that of the stack with no layer, for an unknown cause. So the zero of these shifts is unsure by about that much, and those from the blank were mostly more negative than the measured ones.", "threshold_shift_of_all_cells_V": {"mean": -1.033, "standard_error": 0.081, "cells": 127, "mean_from_the_stack_with_no_layer": -0.768}, "r2SCAN": {"vacuum_step_hafnia_less_silica_eV": -1.336, "slab_gap_eV": 3.196, "highest_filled_state_shares": {"O": 0.94, "Si": 0.04, "Hf": 0.0, "Ba": 0.01, "Ti": 0.0}, "lowest_empty_state_shares": {"O": 0.2, "Si": 0.01, "Hf": 0.02, "Ba": 0.01, "Ti": 0.76}, "threshold_shift_V": -0.609, "largest_force_left_eV_per_angstrom": 0.288, "dopants": {"Ba": {"effective_coordination_number": 5.6, "oxygen_bond_angstrom": 2.689, "share_of_its_oxygens_on_Si": 0.66, "share_of_its_oxygens_on_Hf": 0.38}, "Ti": {"effective_coordination_number": 4.83, "oxygen_bond_angstrom": 1.916, "share_of_its_oxygens_on_Si": 0.56, "share_of_its_oxygens_on_Hf": 0.56}}, "Si_O_Si_bridges": 41, "oxygens_on_one_Si": 14, "O_O_bonds": 0}, "structure_from_the_learned_potentials": {"cell_angstrom": [10.5, 10.5, 30.0], "elements": "O O O O O Si Si O Si Si Si Si O O O O O O Si O O O Si O Si Si O Si Si O O O O O O Si O O O O Si O O O O Si Si Si O O O Si Si Si O O O O O O O Si O O O Si O O Si Si O O Hf Hf O Hf Hf O Hf O O O O O Hf O O O O Hf O O Hf Hf Hf Hf Hf O Hf O O Hf Hf O O O O O O O O Hf O O Hf O Hf O O O O O Hf O O Hf O O O O O Hf O O O O Hf O Hf O O O Hf O O Ba O O O Ba O O Ti O O Ba Ba O Ti Ba Ba O", "tags": "111000101010110100111100010011000101110011101011010100111101110001110000212121122211121111122121111122212111222222222221211111122122211121121222111111111111111111", "positions_angstrom": [[8.22, 10.1, 13.518], [1.515, 7.658, 10.355], [8.675, 4.077, 11.175], [3.056, 2.138, 5.568], [9.836, 2.84, 7.861], [6.588, 8.017, 8.818], [9.077, 5.526, 11.594], [6.633, 6.939, 7.613], [2.891, 8.237, 9.666], [5.746, 5.693, 7.125], [4.186, 4.914, 12.984], [9.728, 3.36, 6.306], [9.464, 9.762, 10.704], [5.27, 5.328, 16.939], [7.892, 8.933, 8.663], [2.746, 2.498, 11.012], [4.562, 0.267, 6.735], [6.863, 2.815, 7.801], [6.443, 7.036, 11.97], [9.479, 6.711, 10.506], [3.984, 9.493, 18.941], [6.443, 7.43, 10.366], [1.737, 2.535, 6.402], [1.404, 1.349, 7.478], [3.181, 6.99, 6.981], [0.213, 7.038, 9.535], [0.522, 5.616, 8.81], [4.098, 9.515, 7.602], [7.002, 9.328, 14.184], [4.519, 0.769, 11.824], [2.936, 9.624, 8.754], [5.341, 8.984, 8.491], [10.031, 4.957, 6.432], [2.088, 10.483, 11.174], [1.696, 6.51, 6.58], [1.449, 1.5, 11.261], [3.868, 8.627, 10.922], [3.163, 9.48, 13.332], [3.284, 7.019, 8.616], [5.412, 4.876, 8.487], [4.313, 2.343, 11.34], [0.475, 1.755, 9.979], [5.183, 5.995, 12.297], [1.871, 3.975, 7.17], [0.621, 1.586, 12.607], [6.883, 3.196, 6.206], [1.302, 5.495, 13.368], [3.97, 4.627, 16.215], [3.531, 8.483, 6.479], [4.144, 3.047, 16.136], [0.426, 2.668, 5.446], [3.477, 9.923, 11.842], [5.512, 3.273, 8.601], [0.095, 1.511, 8.433], [7.506, 8.331, 15.455], [10.336, 8.29, 8.576], [2.643, 5.099, 12.503], [7.841, 6.31, 12.374], [6.562, 4.777, 6.076], [4.64, 3.352, 12.618], [5.762, 10.151, 14.823], [9.32, 9.461, 9.153], [9.449, 0.382, 8.336], [4.343, 6.039, 6.401], [8.344, 2.953, 5.598], [8.672, 8.12, 16.57], [5.361, 2.735, 10.147], [6.266, 8.258, 13.06], [0.892, 5.282, 7.272], [4.426, 1.811, 6.359], [4.299, 2.592, 7.782], [5.72, 2.302, 5.511], [7.43, 1.854, 24.124], [0.306, 2.77, 20.416], [2.177, 0.71, 24.544], [0.415, 8.06, 20.409], [3.929, 1.861, 24.124], [5.668, 9.501, 20.935], [8.883, 0.685, 18.488], [2.174, 5.964, 24.552], [0.427, 3.114, 22.545], [9.177, 8.404, 24.493], [5.948, 7.085, 20.151], [9.32, 9.519, 17.21], [3.868, 2.852, 20.47], [5.682, 0.71, 24.547], [2.515, 5.152, 16.826], [2.214, 9.526, 20.903], [6.973, 1.763, 18.658], [7.379, 3.046, 20.373], [2.127, 1.736, 20.712], [0.425, 5.639, 22.737], [3.925, 7.114, 24.121], [2.233, 0.266, 19.29], [9.178, 9.772, 23.015], [5.491, 5.459, 19.018], [7.566, 8.356, 20.402], [0.556, 6.641, 18.848], [9.336, 5.535, 18.786], [9.059, 6.968, 20.296], [9.175, 5.962, 24.554], [0.426, 1.857, 24.124], [5.678, 9.775, 23.018], [5.65, 1.768, 20.804], [5.677, 5.966, 24.551], [0.461, 1.275, 18.847], [9.294, 9.452, 20.852], [2.184, 4.269, 20.903], [7.43, 0.389, 22.726], [5.676, 3.152, 24.498], [9.178, 3.149, 24.507], [2.176, 9.778, 23.015], [2.174, 8.405, 24.487], [0.426, 8.365, 22.534], [7.428, 7.111, 24.124], [0.426, 0.392, 22.729], [9.177, 4.521, 23.032], [7.436, 3.112, 22.545], [5.673, 8.406, 24.493], [3.84, 6.699, 18.893], [3.928, 8.366, 22.535], [0.499, 4.074, 18.907], [2.205, 5.494, 19.252], [2.187, 6.986, 20.721], [3.888, 1.466, 18.885], [5.587, 0.349, 19.384], [1.961, 7.671, 16.61], [7.432, 8.361, 22.537], [3.926, 5.638, 22.738], [5.661, 4.327, 20.818], [3.93, 0.392, 22.731], [5.677, 4.526, 23.029], [2.179, 3.152, 24.499], [8.982, 1.762, 20.303], [9.162, 4.247, 20.795], [1.534, 6.917, 14.126], [0.425, 7.113, 24.121], [7.41, 4.511, 18.79], [3.962, 8.097, 20.384], [9.176, 0.705, 24.545], [10.456, 5.581, 12.496], [7.429, 5.638, 22.737], [2.174, 4.525, 23.028], [3.929, 3.114, 22.542], [4.203, 5.184, 14.606], [0.067, 8.967, 12.845], [1.061, 4.582, 14.683], [8.264, 7.064, 17.723], [1.722, 10.482, 16.438], [0.795, 2.738, 16.535], [10.068, 5.252, 16.788], [10.106, 7.75, 15.802], [0.818, 9.039, 16.93], [0.942, 9.186, 18.776], [7.3, 9.74, 18.93], [6.954, 3.138, 16.469], [3.69, 1.055, 14.746], [3.883, 4.174, 18.967], [0.918, 6.152, 15.944], [8.587, 1.636, 11.653], [4.121, 7.897, 15.17], [8.996, 1.848, 16.963]]}, "structure_after_r2SCAN": {"cell_angstrom": [10.5, 10.5, 30.0], "elements": "O O O O O Si Si O Si Si Si Si O O O O O O Si O O O Si O Si Si O Si Si O O O O O O Si O O O O Si O O O O Si Si Si O O O Si Si Si O O O O O O O Si O O O Si O O Si Si O O Hf Hf O Hf Hf O Hf O O O O O Hf O O O O Hf O O Hf Hf Hf Hf Hf O Hf O O Hf Hf O O O O O O O O Hf O O Hf O Hf O O O O O Hf O O Hf O O O O O Hf O O O O Hf O Hf O O O Hf O O Ba O O O Ba O O Ti O O Ba Ba O Ti Ba Ba O", "tags": "111000101010110100111100010011000101110011101011010100111101110001110000212121122211121111122121111122212111222222222221211111122122211121121222111111111111111111", "positions_angstrom": [[8.279, 10.184, 13.311], [1.51, 7.678, 10.338], [8.346, 4.077, 10.747], [3.056, 2.138, 5.568], [9.836, 2.84, 7.861], [6.588, 8.017, 8.818], [8.988, 5.368, 11.37], [6.633, 6.939, 7.613], [2.899, 8.24, 9.669], [5.746, 5.693, 7.125], [4.141, 5.025, 12.737], [9.728, 3.36, 6.306], [9.519, 9.749, 10.651], [5.486, 5.576, 16.461], [7.892, 8.933, 8.663], [2.744, 2.498, 10.923], [4.562, 0.267, 6.735], [6.863, 2.815, 7.801], [6.517, 6.98, 11.901], [9.519, 6.708, 10.535], [4.301, 9.594, 18.266], [6.521, 7.431, 10.332], [1.737, 2.535, 6.402], [1.404, 1.349, 7.478], [3.181, 6.99, 6.981], [0.219, 7.042, 9.527], [0.522, 5.616, 8.81], [4.098, 9.515, 7.602], [7.114, 9.362, 13.995], [4.512, 0.793, 11.809], [2.936, 9.624, 8.754], [5.341, 8.984, 8.491], [10.031, 4.957, 6.432], [2.099, 10.498, 11.198], [1.696, 6.51, 6.58], [1.463, 1.517, 11.244], [3.865, 8.637, 10.927], [3.226, 9.505, 13.373], [3.284, 7.019, 8.616], [5.412, 4.876, 8.487], [4.3, 2.354, 11.293], [0.468, 1.752, 9.975], [5.225, 5.983, 12.039], [1.871, 3.975, 7.17], [0.63, 1.64, 12.581], [6.883, 3.196, 6.206], [1.21, 5.338, 12.956], [4.152, 4.797, 15.848], [3.531, 8.483, 6.479], [4.507, 3.258, 15.732], [0.426, 2.668, 5.446], [3.487, 9.921, 11.873], [5.512, 3.273, 8.601], [0.095, 1.511, 8.433], [7.638, 8.405, 15.284], [10.33, 8.262, 8.533], [2.635, 5.197, 12.145], [7.868, 6.161, 12.32], [6.562, 4.777, 6.076], [4.573, 3.418, 12.53], [5.927, 10.198, 14.695], [9.331, 9.442, 9.112], [9.449, 0.382, 8.336], [4.343, 6.039, 6.401], [8.344, 2.953, 5.598], [8.856, 8.298, 16.339], [5.376, 2.706, 10.126], [6.391, 8.218, 12.973], [0.892, 5.282, 7.272], [4.426, 1.811, 6.359], [4.299, 2.592, 7.782], [5.72, 2.302, 5.511], [7.716, 1.992, 23.55], [0.571, 2.836, 19.885], [2.463, 0.848, 23.97], [0.678, 8.121, 19.91], [4.215, 1.999, 23.55], [5.93, 9.655, 20.342], [9.077, 0.865, 17.976], [2.46, 6.102, 23.978], [0.712, 3.252, 21.971], [9.463, 8.542, 23.919], [6.193, 7.233, 19.665], [9.615, 9.72, 16.76], [4.111, 2.967, 19.909], [5.967, 0.848, 23.973], [2.684, 5.25, 16.496], [2.572, 9.68, 20.31], [7.208, 1.954, 18.103], [7.599, 3.165, 19.826], [2.391, 1.848, 20.097], [0.71, 5.777, 22.163], [4.21, 7.252, 23.548], [2.487, 0.377, 18.636], [9.463, 9.91, 22.441], [5.769, 5.62, 18.546], [7.883, 8.437, 19.752], [0.786, 6.72, 18.306], [9.605, 5.59, 18.436], [9.393, 7.025, 19.962], [9.46, 6.1, 23.981], [0.712, 1.995, 23.551], [5.964, 9.913, 22.445], [5.902, 1.905, 20.25], [5.962, 6.104, 23.977], [0.652, 1.337, 18.355], [9.565, 9.57, 20.225], [2.466, 4.38, 20.344], [7.715, 0.527, 22.153], [5.962, 3.29, 23.925], [9.463, 3.287, 23.933], [2.462, 9.916, 22.441], [2.459, 8.543, 23.914], [0.712, 8.503, 21.961], [7.713, 7.249, 23.55], [0.712, 0.53, 22.155], [9.462, 4.659, 22.458], [7.722, 3.25, 21.972], [5.959, 8.544, 23.92], [4.107, 6.873, 18.324], [4.213, 8.504, 21.962], [0.756, 4.159, 18.404], [2.472, 5.615, 18.699], [2.469, 7.108, 20.169], [4.146, 1.595, 18.303], [5.847, 0.5, 18.808], [2.09, 7.742, 15.984], [7.717, 8.499, 21.963], [4.212, 5.776, 22.165], [5.934, 4.467, 20.285], [4.216, 0.53, 22.157], [5.962, 4.664, 22.455], [2.464, 3.29, 23.925], [9.202, 1.901, 19.796], [9.428, 4.37, 20.235], [1.029, 6.817, 13.61], [0.711, 7.251, 23.547], [7.654, 4.679, 18.266], [4.222, 8.277, 19.822], [9.461, 0.843, 23.971], [10.387, 4.912, 12.143], [7.714, 5.776, 22.164], [2.46, 4.663, 22.454], [4.214, 3.252, 21.968], [4.131, 5.445, 14.306], [0.169, 9.157, 12.79], [1.299, 4.551, 14.368], [8.447, 7.411, 17.644], [2.096, 10.604, 16.3], [1.017, 2.78, 16.085], [10.088, 5.308, 16.339], [10.206, 7.806, 15.543], [1.054, 9.132, 16.498], [1.253, 9.198, 18.286], [7.54, 9.901, 18.332], [7.351, 3.522, 15.896], [3.958, 1.139, 14.626], [4.183, 4.328, 18.442], [0.96, 6.205, 15.501], [8.583, 1.632, 11.447], [4.573, 8.076, 15.585], [9.223, 1.993, 16.42]]}, "run_times": ["melt and quench of 2 cells with the learned potential PET-MAD, 64 runs (162 atoms): 2,388 to 5,431 s each on 4 vCPUs (AMD EPYC, Intel Xeon).", "r²SCAN relaxation, 127 runs (162 atoms): 102 to 823 s each on 16 vCPUs (AMD EPYC, Intel Xeon).", "HSE06 single point, 4 runs (162 atoms): 502 to 1,070 s each on 16 vCPUs (AMD EPYC, Intel Xeon)."]}